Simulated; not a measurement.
{"material": "amorphous SiO₂/largely crystalline HfO₂ with an oxide layer of 50% La and 50% Mo", "family": "dipole layers between amorphous silica and largely crystalline hafnia", "design": {"dopant": "La", "codopant": "Mo", "share": 50}, "added_cations_1e14_per_cm2": {"La": 3.63, "Mo": 3.63}, "method": "Learned potentials made this structure. NEP89 quenched the two films, and PET-MAD relaxed them, and then, with every mass set to 25 u, melted the middle of the stack at 5000 K, held it at 3200 K for 4.5 ps, cooled it to 1400 K in 9 ps and then to 100 K, and relaxed it. r²SCAN at 500 eV (PAW, Γ point, dipole correction) then relaxed it for up to 12 steps, towards 0.12 eV/Å. Atoms tagged 0 stayed where the potentials put them, and those tagged 2 moved as one body. The undoped stacks' and crystalline oxides' values were calculated beforehand in the DFT code, with the same PAW files. A threshold shift is the vacuum step of a blank, which is the same stack with a layer of HfO₂, less this stack's.", "check_against_measurements": "This method missed its check: for six elements, differences between mean shifts were 0.32 V off, where 0.25 was allowed and predicting no change gives 0.44. That supports a large change's direction, and not its size. The other quantities are unchecked. No measured shift was compared for Mo.", "limits": "There is no silicon channel, gate metal or fixed charge, and the layer was put at the interface by hand. The potentials have no explicit long-range electrostatics. PET-MAD's energies favour large dipoles more than r²SCAN's do, so it probably exaggerates differences between layers. The slab's free faces can set its gap. The melt's height is fixed by an assumed volume for each oxide, which the added thickness mostly repeats.", "note": "This is one small glass. Its step scatters from glass to glass by 0.6 to 1.2 V, depending on the layer, so only the mean of many is a prediction. A state's shares are as the DFT code divides it among the atoms, and another division would give other shares.", "zero_of_the_shifts": "The blank only adds HfO₂ to HfO₂, which should shift nothing, yet its vacuum step lies 0.26 ± 0.05 V from that of the stack with no layer, for an unknown cause. So the zero of these shifts is unsure by about that much, and those from the blank were mostly more negative than the measured ones.", "threshold_shift_of_all_cells_V": {"mean": -0.446, "standard_error": 0.066, "cells": 127, "mean_from_the_stack_with_no_layer": -0.179}, "r2SCAN": {"vacuum_step_hafnia_less_silica_eV": -0.878, "slab_gap_eV": 2.363, "highest_filled_state_shares": {"Si": 0.0, "O": 0.94, "Hf": 0.04, "Mo": 0.0, "La": 0.02}, "lowest_empty_state_shares": {"Si": 0.0, "O": 0.38, "Hf": 0.03, "Mo": 0.57, "La": 0.02}, "threshold_shift_V": 0.257, "largest_force_left_eV_per_angstrom": 0.102, "dopants": {"La": {"effective_coordination_number": 5.17, "oxygen_bond_angstrom": 2.422, "share_of_its_oxygens_on_Si": 0.32, "share_of_its_oxygens_on_Hf": 0.5}, "Mo": {"effective_coordination_number": 4.29, "oxygen_bond_angstrom": 1.808, "share_of_its_oxygens_on_Si": 0.11, "share_of_its_oxygens_on_Hf": 0.58}}, "Si_O_Si_bridges": 44, "oxygens_on_one_Si": 8, "O_O_bonds": 0}, "structure_from_the_learned_potentials": {"cell_angstrom": [10.5, 10.5, 31.0], "elements": "Si O O Si Si O O O O Si O O O Si O Si O Si O O O O Si O Si Si Si Si O O Si O O O Si Si Si Si O O O O Si O O O Si O O O O O O O O Si O O O O O O O O O Si O Si O Si O Si O O O Hf O O Hf O Hf Hf Hf O O Hf Hf O Hf O O O Hf O Hf O O O O O Hf Hf O O Hf O Hf O O O O O O Hf Hf O O Hf O O O O O Hf O Hf O O O Hf O Hf O O O Hf Hf O O Hf O O O O O O O O O Mo La O La O O O O La La Mo O Mo O O O O O O O Mo", "tags": "01111010111010101101110001110011001101001000010100111111110111100010000121221121212121122221121111212221221111211112212212112222221221121211212111111111111111111111111111", "positions_angstrom": [[6.169, 8.598, 8.812], [0.636, 0.057, 11.8], [9.704, 3.181, 10.029], [9.753, 10.028, 11.225], [7.766, 6.175, 12.1], [3.147, 6.063, 7.053], [2.918, 5.396, 11.427], [7.966, 6.501, 6.31], [5.427, 8.07, 10.148], [7.762, 8.685, 13.319], [7.117, 0.148, 17.087], [3.481, 0.656, 8.473], [7.237, 3.68, 19.848], [1.668, 5.991, 7.744], [8.181, 7.087, 13.4], [1.436, 3.488, 6.444], [2.904, 1.312, 11.976], [1.833, 0.44, 12.77], [7.749, 8.847, 9.004], [1.245, 1.387, 13.97], [5.047, 1.247, 10.482], [1.562, 7.594, 11.665], [9.06, 3.06, 6.79], [9.16, 4.525, 7.434], [2.323, 1.757, 8.661], [9.838, 4.097, 11.35], [6.453, 0.78, 18.45], [1.673, 6.222, 10.795], [2.502, 4.258, 5.431], [5.231, 5.897, 5.653], [8.844, 7.888, 9.666], [8.442, 4.73, 11.922], [0.892, 1.212, 9.182], [1.892, 6.64, 9.223], [5.49, 7.668, 11.707], [0.873, 2.965, 13.781], [6.396, 6.218, 6.797], [2.577, 8.015, 12.858], [6.425, 4.864, 7.734], [9.197, 1.808, 7.823], [6.143, 6.188, 11.967], [5.918, 7.503, 7.653], [6.14, 3.351, 7.157], [2.119, 2.193, 7.108], [5.834, 2.175, 8.227], [2.956, 2.765, 9.79], [3.899, 4.96, 6.081], [4.054, 7.701, 12.358], [10.445, 3.09, 5.85], [4.702, 3.563, 6.408], [2.256, 7.221, 14.212], [4.443, 3.399, 11.927], [0.334, 5.328, 11.005], [2.224, 3.777, 13.398], [4.182, 5.168, 13.954], [3.859, 2.196, 11.047], [5.933, 7.672, 17.236], [9.09, 0.69, 10.302], [7.493, 2.953, 6.275], [8.566, 5.987, 19.02], [8.2, 7.121, 10.892], [10.049, 8.792, 10.211], [2.59, 9.599, 13.221], [9.209, 6.753, 8.641], [0.376, 6.528, 6.823], [5.028, 0.92, 8.892], [0.525, 3.029, 19.956], [9.854, 1.72, 9.306], [5.696, 10.062, 8.392], [9.309, 6.097, 7.193], [1.32, 4.409, 7.804], [3.531, 4.522, 12.664], [7.324, 10.061, 23.751], [0.135, 5.625, 20.209], [2.071, 2.326, 25.517], [5.575, 3.697, 24.041], [9.057, 1.023, 21.714], [9.237, 8.597, 21.939], [3.826, 6.281, 25.144], [2.097, 8.68, 21.865], [2.074, 3.696, 24.044], [5.312, 4.001, 18.913], [9.074, 8.947, 24.044], [2.81, 0.533, 18.729], [5.577, 5.135, 25.568], [0.082, 6.69, 18.232], [2.045, 4.712, 20.194], [7.323, 7.535, 23.56], [0.326, 6.282, 25.144], [0.322, 7.534, 23.56], [9.074, 7.577, 25.517], [5.054, 8.934, 21.766], [4.086, 6.764, 18.267], [5.576, 10.386, 25.567], [0.665, 1.641, 21.388], [8.864, 2.634, 17.946], [8.81, 3.727, 21.76], [5.514, 6.166, 22.024], [2.072, 7.576, 25.519], [3.727, 8.171, 19.658], [2.074, 8.946, 24.045], [7.326, 6.282, 25.143], [3.819, 7.534, 23.561], [10.277, 4.653, 17.692], [0.325, 1.033, 25.142], [0.324, 10.06, 23.754], [4.074, 10.072, 20.388], [4.503, 4.95, 17.354], [0.863, 8.688, 17.439], [3.965, 5.571, 20.003], [0.321, 2.284, 23.558], [2.638, 0.857, 21.343], [2.102, 3.426, 21.91], [9.086, 9.911, 20.416], [9.312, 4.0, 19.444], [9.074, 10.385, 25.567], [3.818, 2.284, 23.558], [7.322, 2.207, 21.371], [0.326, 4.811, 23.754], [2.075, 10.384, 25.568], [7.521, 8.507, 19.578], [5.572, 2.327, 25.513], [5.366, 1.087, 21.016], [3.932, 7.164, 21.51], [2.077, 5.134, 25.569], [3.825, 1.033, 25.142], [9.072, 2.327, 25.513], [3.825, 4.81, 23.754], [5.572, 7.576, 25.516], [9.075, 3.698, 24.042], [10.304, 8.137, 19.694], [7.325, 1.033, 25.14], [3.824, 10.06, 23.754], [8.772, 7.696, 17.203], [7.591, 0.789, 19.662], [5.574, 8.948, 24.043], [3.93, 2.428, 21.516], [7.32, 2.286, 23.557], [5.677, 3.446, 21.951], [0.574, 7.497, 21.45], [9.076, 5.136, 25.567], [2.055, 6.06, 18.437], [7.326, 4.813, 23.752], [5.262, 10.182, 18.675], [5.798, 2.226, 18.143], [6.135, 6.082, 19.074], [0.575, 1.061, 17.02], [6.339, 8.783, 12.534], [8.987, 1.952, 15.332], [7.4, 7.306, 18.315], [2.753, 4.929, 15.682], [0.288, 0.222, 20.074], [5.34, 9.493, 16.035], [0.47, 3.677, 15.189], [3.378, 7.694, 16.528], [3.024, 10.266, 16.007], [3.599, 3.212, 19.688], [9.252, 10.254, 16.144], [7.477, 6.008, 21.533], [2.327, 1.025, 17.128], [0.546, 9.175, 14.887], [9.319, 3.39, 16.34], [2.92, 2.617, 16.677], [0.767, 6.558, 16.138], [8.836, 9.584, 12.486], [7.501, 9.29, 14.784], [2.116, 6.121, 21.646], [10.346, 3.141, 12.558], [8.102, 4.488, 15.939], [1.576, 8.147, 15.888]]}, "structure_after_r2SCAN": {"cell_angstrom": [10.5, 10.5, 31.0], "elements": "Si O O Si Si O O O O Si O O O Si O Si O Si O O O O Si O Si Si Si Si O O Si O O O Si Si Si Si O O O O Si O O O Si O O O O O O O O Si O O O O O O O O O Si O Si O Si O Si O O O Hf O O Hf O Hf Hf Hf O O Hf Hf O Hf O O O Hf O Hf O O O O O Hf Hf O O Hf O Hf O O O O O O Hf Hf O O Hf O O O O O Hf O Hf O O O Hf O Hf O O O Hf Hf O O Hf O O O O O O O O O Mo La O La O O O O La La Mo O Mo O O O O O O O Mo", "tags": "01111010111010101101110001110011001101001000010100111111110111100010000121221121212121122221121111212221221111211112212212112222221221121211212111111111111111111111111111", "positions_angstrom": [[6.169, 8.598, 8.812], [0.614, 0.106, 11.811], [9.722, 3.173, 10.048], [9.753, 10.037, 11.22], [7.784, 6.189, 12.104], [3.147, 6.063, 7.053], [2.939, 5.409, 11.421], [7.966, 6.501, 6.31], [5.441, 8.081, 10.154], [7.78, 8.696, 13.337], [7.223, 0.248, 17.14], [3.481, 0.656, 8.473], [7.333, 3.769, 19.937], [1.668, 5.991, 7.744], [8.193, 7.097, 13.407], [1.436, 3.488, 6.444], [2.892, 1.344, 11.958], [1.825, 0.478, 12.77], [7.749, 8.847, 9.004], [1.275, 1.434, 13.98], [5.044, 1.253, 10.48], [1.558, 7.588, 11.697], [9.06, 3.06, 6.79], [9.16, 4.525, 7.434], [2.323, 1.757, 8.661], [9.86, 4.111, 11.36], [6.557, 0.871, 18.508], [1.685, 6.232, 10.803], [2.502, 4.258, 5.431], [5.231, 5.897, 5.653], [8.854, 7.896, 9.665], [8.459, 4.742, 11.917], [0.892, 1.212, 9.182], [1.892, 6.64, 9.223], [5.505, 7.685, 11.715], [0.93, 3.024, 13.811], [6.396, 6.218, 6.797], [2.588, 8.039, 12.871], [6.425, 4.864, 7.734], [9.197, 1.808, 7.823], [6.162, 6.205, 11.955], [5.918, 7.503, 7.653], [6.14, 3.351, 7.157], [2.119, 2.193, 7.108], [5.834, 2.175, 8.227], [2.964, 2.778, 9.77], [3.899, 4.96, 6.081], [4.054, 7.733, 12.331], [10.445, 3.09, 5.85], [4.702, 3.563, 6.408], [2.322, 7.265, 14.25], [4.466, 3.415, 11.909], [0.348, 5.338, 10.99], [2.293, 3.814, 13.424], [4.26, 5.208, 13.924], [3.862, 2.215, 11.037], [6.011, 7.749, 17.312], [9.081, 0.688, 10.288], [7.493, 2.953, 6.275], [8.648, 6.059, 19.073], [8.229, 7.134, 10.898], [10.062, 8.808, 10.198], [2.577, 9.63, 13.204], [9.209, 6.753, 8.641], [0.376, 6.528, 6.823], [5.028, 0.92, 8.892], [0.612, 3.107, 20.022], [9.854, 1.72, 9.306], [5.696, 10.062, 8.392], [9.309, 6.097, 7.193], [1.32, 4.409, 7.804], [3.577, 4.552, 12.658], [7.409, 10.102, 23.834], [0.223, 5.698, 20.256], [2.155, 2.367, 25.6], [5.659, 3.738, 24.124], [9.143, 1.082, 21.794], [9.324, 8.654, 22.015], [3.911, 6.322, 25.227], [2.174, 8.726, 21.946], [2.159, 3.737, 24.127], [5.399, 4.092, 18.997], [9.158, 8.988, 24.127], [2.903, 0.642, 18.77], [5.662, 5.176, 25.65], [0.166, 6.765, 18.3], [2.133, 4.78, 20.26], [7.407, 7.576, 23.643], [0.411, 6.323, 25.227], [0.406, 7.575, 23.642], [9.159, 7.618, 25.6], [5.118, 9.004, 21.836], [4.159, 6.844, 18.331], [5.661, 10.427, 25.65], [0.743, 1.718, 21.456], [8.917, 2.74, 17.99], [8.909, 3.784, 21.844], [5.588, 6.234, 22.109], [2.156, 7.617, 25.602], [3.815, 8.25, 19.721], [2.158, 8.987, 24.128], [7.411, 6.323, 25.226], [3.904, 7.575, 23.644], [10.36, 4.723, 17.741], [0.409, 1.074, 25.225], [0.409, 10.101, 23.836], [4.172, 10.146, 20.446], [4.575, 5.019, 17.426], [0.969, 8.746, 17.499], [4.053, 5.656, 20.068], [0.405, 2.325, 23.64], [2.727, 0.92, 21.394], [2.187, 3.482, 21.989], [9.177, 9.977, 20.493], [9.397, 4.067, 19.492], [9.159, 10.426, 25.65], [3.902, 2.325, 23.641], [7.404, 2.273, 21.447], [0.411, 4.852, 23.837], [2.16, 10.426, 25.651], [7.605, 8.59, 19.65], [5.656, 2.368, 25.596], [5.458, 1.157, 21.081], [4.006, 7.229, 21.584], [2.162, 5.175, 25.652], [3.909, 1.074, 25.225], [9.156, 2.368, 25.596], [3.909, 4.851, 23.837], [5.657, 7.618, 25.598], [9.159, 3.739, 24.124], [10.396, 8.21, 19.772], [7.41, 1.074, 25.223], [3.908, 10.101, 23.837], [8.862, 7.79, 17.269], [7.686, 0.868, 19.722], [5.658, 8.989, 24.126], [4.012, 2.488, 21.598], [7.404, 2.327, 23.64], [5.761, 3.5, 22.032], [0.653, 7.552, 21.526], [9.16, 5.177, 25.65], [2.136, 6.12, 18.506], [7.41, 4.854, 23.834], [5.365, 10.272, 18.726], [5.904, 2.321, 18.224], [6.223, 6.157, 19.14], [0.635, 1.136, 17.058], [6.355, 8.788, 12.554], [9.043, 2.042, 15.382], [7.491, 7.388, 18.381], [2.873, 4.988, 15.706], [0.377, 0.297, 20.151], [5.426, 9.582, 16.104], [0.55, 3.739, 15.223], [3.447, 7.743, 16.573], [3.114, 10.356, 16.059], [3.688, 3.292, 19.775], [9.338, 10.318, 16.144], [7.55, 6.077, 21.603], [2.395, 1.103, 17.17], [0.603, 9.216, 14.94], [9.396, 3.478, 16.384], [2.987, 2.688, 16.696], [0.833, 6.607, 16.189], [8.839, 9.585, 12.475], [7.562, 9.323, 14.802], [2.198, 6.174, 21.718], [10.4, 3.205, 12.59], [8.208, 4.595, 15.959], [1.638, 8.182, 15.943]]}, "run_times": ["melt and quench of 2 cells with the learned potential PET-MAD, 64 runs (170 atoms): 2,538 to 6,444 s each on 4 vCPUs (AMD EPYC, Intel Xeon).", "r²SCAN relaxation, 128 runs (170 atoms): 143 to 1,009 s each on 16 vCPUs (AMD EPYC, Intel Xeon).", "HSE06 single point, 4 runs (170 atoms): 505 to 1,265 s each on 16 vCPUs (AMD EPYC, Intel Xeon)."]}